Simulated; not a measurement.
{"material": "amorphous SiO₂/largely crystalline HfO₂ with an oxide layer of 50% Ra and 50% Zr", "family": "dipole layers between amorphous silica and largely crystalline hafnia", "design": {"dopant": "Zr", "codopant": "Ra", "share": 50}, "added_cations_1e14_per_cm2": {"Ra": 3.63, "Zr": 3.63}, "method": "Learned potentials made this structure. NEP89 quenched the two films, and PET-MAD relaxed them, and then, with every mass set to 25 u, melted the middle of the stack at 5000 K, held it at 3200 K for 4.5 ps, cooled it to 1400 K in 9 ps and then to 100 K, and relaxed it. r²SCAN at 500 eV (PAW, Γ point, dipole correction) then relaxed it for up to 12 steps, towards 0.12 eV/Å. Atoms tagged 0 stayed where the potentials put them, and those tagged 2 moved as one body. The undoped stacks' and crystalline oxides' values were calculated beforehand in the DFT code, with the same PAW files. A threshold shift is the vacuum step of a blank, which is the same stack with a layer of HfO₂, less this stack's.", "check_against_measurements": "This method missed its check: for six elements, differences between mean shifts were 0.32 V off, where 0.25 was allowed and predicting no change gives 0.44. That supports a large change's direction, and not its size. The other quantities are unchecked. No measured shift was compared for Ra. No measured shift was compared for Zr.", "limits": "There is no silicon channel, gate metal or fixed charge, and the layer was put at the interface by hand. The potentials have no explicit long-range electrostatics. PET-MAD's energies favour large dipoles more than r²SCAN's do, so it probably exaggerates differences between layers. The slab's free faces can set its gap. The melt's height is fixed by an assumed volume for each oxide, which the added thickness mostly repeats.", "note": "This is one small glass. Its step scatters from glass to glass by 0.6 to 1.2 V, depending on the layer, so only the mean of many is a prediction. A state's shares are as the DFT code divides it among the atoms, and another division would give other shares.", "zero_of_the_shifts": "The blank only adds HfO₂ to HfO₂, which should shift nothing, yet its vacuum step lies 0.26 ± 0.05 V from that of the stack with no layer, for an unknown cause. So the zero of these shifts is unsure by about that much, and those from the blank were mostly more negative than the measured ones.", "threshold_shift_of_all_cells_V": {"mean": -0.737, "standard_error": 0.071, "cells": 128, "mean_from_the_stack_with_no_layer": -0.472}, "r2SCAN": {"vacuum_step_hafnia_less_silica_eV": -0.582, "slab_gap_eV": 3.765, "highest_filled_state_shares": {"O": 0.94, "Si": 0.0, "Hf": 0.02, "Zr": 0.03, "Ra": 0.01}, "lowest_empty_state_shares": {"O": 0.32, "Si": 0.03, "Hf": 0.01, "Zr": 0.63, "Ra": 0.01}, "threshold_shift_V": -0.833, "largest_force_left_eV_per_angstrom": 0.103, "dopants": {"Ra": {"effective_coordination_number": 5.78, "oxygen_bond_angstrom": 2.822, "share_of_its_oxygens_on_Si": 0.28, "share_of_its_oxygens_on_Hf": 0.56}, "Zr": {"effective_coordination_number": 4.09, "oxygen_bond_angstrom": 1.999, "share_of_its_oxygens_on_Si": 0.47, "share_of_its_oxygens_on_Hf": 0.2}}, "Si_O_Si_bridges": 43, "oxygens_on_one_Si": 10, "O_O_bonds": 0}, "structure_from_the_learned_potentials": {"cell_angstrom": [10.5, 10.5, 30.0], "elements": "O O O O O Si Si O Si Si Si O Si Si O O O Si O Si Si O O Si Si Si O O O O O Si O O O O O O O O Si O O O Si O O O O O O O O Si O O O Si Si O Si Si Si O Si O Si O O O O O Hf O O O Hf O Hf O O O O O O O Hf O O O Hf Hf O O O O Hf O O O O O O Hf Hf O Hf O Hf O O Hf O O Hf Hf O O Hf O Hf O Hf O Hf O Hf O O Hf O Hf O O Hf O O O O O O O Hf Hf Zr Zr O O Ra O O O O O Zr O O Ra Ra O O Ra O Zr", "tags": "10101100000011110010110100110001001100111010000101011100101101001011011021122222121211221221222121211111111222211122211221121112221212122121121111111111111111111111", "positions_angstrom": [[9.339, 7.268, 10.582], [6.463, 9.793, 5.425], [7.84, 5.67, 12.409], [7.145, 3.904, 5.806], [3.189, 7.498, 12.048], [9.358, 0.769, 9.179], [5.062, 9.721, 6.263], [4.737, 3.018, 6.349], [2.286, 0.317, 6.342], [1.471, 7.931, 7.611], [6.609, 5.971, 8.698], [3.157, 4.156, 8.079], [0.957, 5.228, 13.478], [9.156, 5.833, 11.396], [1.089, 8.051, 9.2], [0.554, 3.88, 14.235], [5.326, 6.929, 8.323], [5.747, 4.28, 6.54], [1.001, 6.351, 17.348], [3.699, 2.698, 7.538], [0.008, 8.389, 10.36], [4.97, 2.126, 11.358], [3.79, 0.089, 5.706], [3.321, 5.925, 11.746], [8.681, 3.822, 6.374], [6.807, 9.943, 8.692], [10.051, 10.033, 10.041], [4.679, 9.521, 12.422], [4.597, 8.189, 6.153], [6.177, 4.528, 8.091], [0.676, 4.201, 8.718], [3.823, 1.885, 10.24], [8.748, 3.639, 7.993], [8.982, 10.395, 5.486], [2.469, 5.039, 12.818], [6.756, 5.969, 10.253], [1.889, 9.407, 7.054], [8.011, 6.479, 7.977], [9.832, 2.145, 9.902], [7.728, 0.693, 9.228], [2.213, 4.29, 9.381], [4.516, 2.015, 8.757], [1.077, 1.778, 12.525], [9.978, 0.842, 7.702], [9.97, 1.032, 6.086], [5.452, 10.163, 7.802], [8.366, 7.775, 5.663], [2.619, 3.028, 10.328], [2.732, 6.909, 7.359], [0.736, 8.696, 11.73], [0.962, 0.732, 5.478], [3.685, 7.894, 14.613], [1.673, 1.15, 15.351], [3.544, 8.617, 13.208], [9.45, 2.54, 5.726], [2.49, 1.681, 7.216], [6.372, 7.702, 12.218], [7.912, 9.303, 6.004], [6.103, 9.19, 11.67], [6.244, 9.189, 10.03], [9.066, 6.73, 6.718], [6.391, 6.17, 11.794], [4.341, 6.862, 7.014], [4.889, 5.607, 6.109], [1.29, 10.15, 14.836], [9.337, 5.275, 6.036], [9.738, 3.652, 9.254], [7.174, 10.27, 12.166], [0.046, 7.358, 7.048], [2.667, 5.59, 10.276], [9.099, 4.614, 10.352], [7.828, 9.237, 7.638], [9.589, 9.466, 23.035], [1.095, 8.065, 19.732], [5.918, 5.98, 17.186], [0.202, 0.717, 22.756], [6.921, 7.716, 24.126], [5.77, 2.466, 24.565], [4.33, 2.464, 23.046], [2.961, 9.458, 24.508], [9.364, 9.493, 20.855], [0.517, 5.967, 24.571], [1.8, 2.702, 20.043], [5.77, 5.97, 24.565], [0.937, 6.487, 14.464], [9.323, 2.445, 20.856], [6.922, 4.217, 24.131], [2.96, 5.961, 24.519], [3.819, 9.439, 20.917], [0.203, 4.215, 22.759], [9.587, 2.467, 23.038], [2.812, 7.56, 20.481], [2.924, 0.715, 22.56], [5.45, 4.214, 22.75], [2.961, 2.457, 24.524], [4.04, 7.782, 18.913], [9.588, 5.967, 23.034], [6.52, 0.63, 18.832], [0.518, 2.464, 24.575], [9.545, 4.527, 18.706], [6.942, 3.755, 18.526], [6.21, 4.097, 15.112], [9.199, 7.746, 18.774], [5.433, 2.443, 19.102], [0.086, 6.215, 19.114], [3.202, 5.153, 15.856], [10.293, 9.512, 19.104], [5.451, 7.713, 22.74], [4.333, 5.963, 23.045], [2.927, 7.702, 22.56], [8.209, 2.47, 24.503], [7.93, 7.707, 20.43], [6.533, 7.987, 18.912], [4.178, 6.008, 20.916], [1.67, 7.712, 24.145], [1.668, 4.212, 24.151], [8.178, 4.216, 22.546], [10.356, 10.421, 14.094], [5.441, 6.209, 19.068], [8.177, 0.721, 22.546], [6.918, 0.717, 24.129], [9.379, 6.062, 20.888], [2.724, 0.928, 20.428], [8.209, 9.467, 24.496], [3.0, 4.203, 20.479], [4.19, 2.488, 20.901], [8.002, 0.832, 20.407], [2.925, 4.204, 22.567], [0.519, 9.464, 24.572], [4.334, 9.463, 23.037], [1.724, 5.704, 20.203], [1.67, 0.712, 24.147], [4.075, 0.697, 19.022], [0.206, 7.717, 22.751], [8.165, 4.09, 20.224], [5.77, 9.466, 24.559], [8.21, 5.97, 24.498], [1.367, 0.182, 19.223], [8.18, 7.714, 22.544], [6.777, 9.538, 20.851], [6.826, 2.469, 20.64], [5.448, 0.716, 22.744], [2.199, 6.959, 15.857], [5.331, 9.541, 19.47], [4.937, 4.376, 16.507], [1.372, 0.127, 11.641], [6.93, 5.885, 20.363], [4.272, 4.357, 18.871], [8.344, 5.104, 16.068], [2.97, 0.52, 10.54], [4.915, 5.487, 11.998], [5.727, 1.383, 14.088], [4.942, 2.429, 17.085], [1.433, 8.95, 15.883], [10.088, 2.016, 14.036], [10.466, 5.607, 12.272], [2.367, 9.832, 13.443], [7.125, 1.002, 16.234], [0.766, 2.436, 17.622], [9.127, 0.557, 18.664], [9.257, 2.402, 15.824], [3.407, 2.602, 13.948], [8.449, 2.334, 12.986], [6.655, 1.647, 12.497]]}, "structure_after_r2SCAN": {"cell_angstrom": [10.5, 10.5, 30.0], "elements": "O O O O O Si Si O Si Si Si O Si Si O O O Si O Si Si O O Si Si Si O O O O O Si O O O O O O O O Si O O O Si O O O O O O O O Si O O O Si Si O Si Si Si O Si O Si O O O O O Hf O O O Hf O Hf O O O O O O O Hf O O O Hf Hf O O O O Hf O O O O O O Hf Hf O Hf O Hf O O Hf O O Hf Hf O O Hf O Hf O Hf O Hf O Hf O O Hf O Hf O O Hf O O O O O O O Hf Hf Zr Zr O O Ra O O O O O Zr O O Ra Ra O O Ra O Zr", "tags": "10101100000011110010110100110001001100111010000101011100101101001011011021122222121211221221222121211111111222211122211221121112221212122121121111111111111111111111", "positions_angstrom": [[9.398, 7.301, 10.6], [6.463, 9.793, 5.425], [7.904, 5.686, 12.384], [7.145, 3.904, 5.806], [3.279, 7.675, 11.942], [9.307, 0.772, 9.159], [5.062, 9.721, 6.263], [4.737, 3.018, 6.349], [2.286, 0.317, 6.342], [1.471, 7.931, 7.611], [6.609, 5.971, 8.698], [3.157, 4.156, 8.079], [1.064, 5.404, 13.492], [9.222, 5.873, 11.403], [1.105, 8.083, 9.195], [0.744, 4.068, 14.299], [5.326, 6.929, 8.323], [5.747, 4.28, 6.54], [1.609, 6.599, 17.4], [3.699, 2.698, 7.538], [0.019, 8.474, 10.348], [5.086, 2.235, 11.359], [3.79, 0.089, 5.706], [3.378, 6.085, 11.671], [8.681, 3.822, 6.374], [6.807, 9.943, 8.692], [9.892, 9.974, 9.933], [4.865, 9.639, 12.357], [4.597, 8.189, 6.153], [6.177, 4.528, 8.091], [0.676, 4.201, 8.718], [3.901, 1.963, 10.289], [8.748, 3.639, 7.993], [8.982, 10.395, 5.486], [2.543, 5.256, 12.79], [6.791, 5.999, 10.247], [1.889, 9.407, 7.054], [8.011, 6.479, 7.977], [9.792, 2.142, 9.896], [7.672, 0.758, 9.15], [2.23, 4.332, 9.387], [4.516, 2.015, 8.757], [1.204, 1.983, 12.512], [9.978, 0.842, 7.702], [9.97, 1.032, 6.086], [5.452, 10.163, 7.802], [8.366, 7.775, 5.663], [2.703, 3.118, 10.358], [2.732, 6.909, 7.359], [0.746, 8.857, 11.701], [0.962, 0.732, 5.478], [3.972, 7.991, 14.491], [1.915, 1.357, 15.357], [3.741, 8.742, 13.12], [9.45, 2.54, 5.726], [2.49, 1.681, 7.216], [6.514, 7.764, 12.226], [7.912, 9.303, 6.004], [6.279, 9.25, 11.653], [6.331, 9.157, 10.018], [9.066, 6.73, 6.718], [6.466, 6.225, 11.804], [4.341, 6.862, 7.014], [4.889, 5.607, 6.109], [1.592, 10.345, 14.875], [9.337, 5.275, 6.036], [9.742, 3.653, 9.259], [7.34, 10.36, 12.083], [0.046, 7.358, 7.048], [2.691, 5.675, 10.228], [9.165, 4.636, 10.372], [7.828, 9.237, 7.638], [10.372, 10.057, 23.08], [1.92, 8.569, 19.611], [6.404, 6.498, 17.09], [0.985, 1.307, 22.8], [7.704, 8.306, 24.171], [6.552, 3.057, 24.61], [5.113, 3.055, 23.091], [3.744, 10.048, 24.553], [10.175, 10.066, 20.917], [1.3, 6.557, 24.616], [2.558, 3.249, 20.041], [6.553, 6.56, 24.61], [1.057, 6.654, 14.501], [10.078, 3.02, 20.918], [7.705, 4.808, 24.176], [3.743, 6.552, 24.564], [4.606, 10.014, 20.95], [0.986, 4.805, 22.804], [10.37, 3.057, 23.083], [3.608, 8.105, 20.491], [3.707, 1.305, 22.605], [6.233, 4.805, 22.794], [3.744, 3.047, 24.569], [4.831, 8.312, 18.97], [10.371, 6.557, 23.079], [7.274, 1.201, 18.889], [1.301, 3.054, 24.62], [10.178, 5.067, 18.816], [7.456, 4.748, 18.825], [6.436, 4.684, 14.843], [9.955, 8.283, 18.846], [6.183, 3.045, 19.128], [0.804, 6.738, 19.199], [3.524, 5.362, 15.735], [11.072, 10.025, 19.162], [6.234, 8.303, 22.785], [5.116, 6.553, 23.09], [3.71, 8.293, 22.604], [8.992, 3.061, 24.548], [8.67, 8.288, 20.484], [7.291, 8.484, 18.948], [4.954, 6.54, 20.935], [2.453, 8.302, 24.19], [2.451, 4.802, 24.196], [8.96, 4.807, 22.591], [10.671, 10.553, 14.086], [6.264, 6.61, 19.082], [8.96, 1.311, 22.591], [7.701, 1.308, 24.174], [10.146, 6.626, 20.963], [3.502, 1.503, 20.449], [8.992, 10.058, 24.541], [3.714, 4.763, 20.5], [4.968, 3.086, 20.937], [8.79, 1.399, 20.431], [3.708, 4.795, 22.612], [1.302, 10.055, 24.617], [5.117, 10.053, 23.082], [2.446, 6.274, 20.308], [2.453, 1.303, 24.192], [4.839, 1.282, 19.034], [0.988, 8.308, 22.796], [8.883, 4.744, 20.374], [6.553, 10.057, 24.604], [8.992, 6.561, 24.543], [2.118, 0.717, 19.325], [8.963, 8.305, 22.588], [7.55, 10.097, 20.881], [7.62, 3.046, 20.601], [6.231, 1.307, 22.789], [2.496, 7.127, 15.747], [6.101, 10.073, 19.506], [5.395, 4.928, 16.393], [1.49, 0.247, 11.814], [7.67, 6.538, 20.576], [4.857, 4.89, 18.836], [8.805, 5.325, 16.09], [3.042, 0.61, 10.626], [4.948, 5.618, 11.946], [5.917, 1.552, 14.079], [5.942, 3.073, 17.112], [1.788, 9.141, 15.899], [10.344, 2.174, 14.154], [10.52, 5.687, 12.308], [2.61, 9.972, 13.455], [7.474, 1.109, 16.193], [1.128, 2.929, 17.784], [9.886, 1.056, 18.706], [9.563, 2.617, 15.909], [3.634, 2.956, 13.945], [8.639, 2.306, 13.137], [6.843, 1.749, 12.495]]}, "run_times": ["melt and quench of 2 cells with the learned potential PET-MAD, 64 runs (164 atoms): 1,951 to 5,797 s each on 4 vCPUs (AMD EPYC, Intel Xeon).", "r²SCAN relaxation, 128 runs (164 atoms): 260 to 1,866 s each on 16 vCPUs (AMD EPYC, Intel Xeon).", "HSE06 single point, 4 runs (164 atoms): 632 to 1,075 s each on 16 vCPUs (AMD EPYC, Intel Xeon)."]}